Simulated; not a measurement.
{"title": "Electromigration: the electrons' wind on Al as it jumps into a vacancy of Ni2Al3", "method": "Plane-wave PAW DFT, at 570 eV with a Fermi–Dirac smearing of 0.1 eV and no spin–orbit coupling, in a cell of 135 sites at the cold lattice. r²SCAN relaxed this named jump's ends, from shaken starts, and its path, by a nudged elastic band of five images that also tried three routes to the side, and searched its start and top for lower electronic states. Other routes through the crystal weren't searched here. On a spline through that band, and with no further relaxation, 9 images (half of them by symmetry) gave self-consistent Hamiltonians on 4×4×4 k-points, which the program projected on s, p and d orbitals on 2×2×2. The highest energy is that of a parabola through the top three. The wind is from our own script, and not from that program. It sets each Hamiltonian into the infinite crystal, solves for the scattered waves at the Fermi level (broadened by 0.06 eV) to all orders, fills them as a current would with one relaxation time for all, and sums their work on the atom and its yielding neighbours. Between images it interpolates the Hamiltonians by a cubic, and takes more points of that wherever the force peaks. PBEsol, RPBE and LAK take the same path, scaled to each one's own volume of the crystal, and start from the same spin state. This is a jump in the bulk, whereas atoms in a thin line mostly move along its boundaries and faces. LAK's energies aren't given.", "our tests": "From cells of 64 sites to ones of 108 or 125, r²SCAN's K changed by 1 to 11% for the own atoms of Al, Cu and Mo, by 9 µΩ·cm (over half of a value near zero) for Rh's, and by 40% for Ni in NiAl. From about 100 sites to twice as many, it changed by 7% for that jump and by 4% for one of Al in CuAl2. Twice as many images changed it by 2% or less for Mn in Cu and Nb in Al3Nb, by 3 and 12 µΩ·cm (17% and nearly all, of values near zero) for Ir in IrAl and Rh in RhSi, and by 6 to 48% for Co in Cu, Rh, Ir, W and Co2Si, whose electronic state seems to switch on the way. A band of 11 images changed it by at most 5% in five crooked jumps, and twice the broadening raised Mo's by 11%. On unrelaxed jumps in PBEsol, a rough second route through the program's own linear response gave the force at the top within about 15% in Cu and Al and 35% in Mo. The single relaxation time is untested, and matters most where electrons and holes nearly cancel.", "lab check": "This method missed its lab check. Against 14 firmly measured effective charges times resistivities, nearly all in noble or simple metals, the main method had the wrong sign in 1 (sodium, whose cold cell distorted), and erred by a factor of 1.7 on average, with a wrong sign counted as tenfold. Against 14 less certain ones it had the wrong sign in 4, and the factor was 3.3. In transition metals its sign was wrong in 3 of 4. Most measurements include the direct force, and laboratories differ severalfold. We found none for Ru, Mo, Rh, Ir, W or a compound.", "host": {"formula": "Ni2Al3", "structure": "D513", "space group": "P-3m1 (164)", "a, b and c in r²SCAN, Å": [4.006, 4.006, 4.866]}, "jump": {"sites": "from the Al site 2d to another", "length, Å": 2.73, "in units of a, b and c": [0.33, 0.67, -0.3], "its path, in r²SCAN": "With its copies this jump leads only within layers. By itself it then carries matter only that way, so K along the jump needn't be that of the drift."}, "result": {"about": "K is the current's work over the whole jump, divided by the jump's length, the charge e and the current density. It's negative where the atom is pushed along the electrons' flow, towards the anode, and K over the metal's resistivity is the wind's part of this jump's effective charge Z*. The field's direct force isn't in it. An element's measured Z* combines all the jumps that carry it through the crystal, and a solute's also has the flow of vacancies around it.", "the wind's coefficient K, in µΩ·cm, for a current along the jump": {"r²SCAN": -143, "PBEsol": -129, "RPBE": -133, "LAK": -150}, "K with the Fermi level 0.05 eV lower and higher, in r²SCAN": [-147, -138], "direction": "As calculated, with the current along the jump, the wind pushes it along the electrons' flow in each method, and their range is 15% of their mean. K's real sign may be the opposite, since this method often had the wrong sign against the few, uncertain measurements in transition metals.", "K for other currents, over the jump's length in their direction, in r²SCAN": {"along c": -192, "across c": -123}, "the size of its mean force at 10 MA/cm², in r²SCAN, eV/µm": 0.14, "the highest energy over the start, with no current, eV": {"r²SCAN": 0.66, "PBEsol": 0.54, "RPBE": 0.53}, "rates": {"about": "The common logarithm of (kT/h) exp(−E/kT), per second, for this jump once the vacancy is there, with the highest energy as E. The prefactor is assumed, so it may be a power of ten or two off. In our tests, larger cells changed such barriers by up to 7%, or by up to about 2.5 powers of ten at 105 °C.", "105 °C": {"r²SCAN": 4.1, "PBEsol": 5.7, "RPBE": 5.8}, "400 °C": {"r²SCAN": 8.2, "PBEsol": 9.1, "RPBE": 9.2}}}, "along the path, in r²SCAN": {"the atom's progress along the jump at each image, Å": [0.17, 0.46, 0.75, 1.06, 1.36, 1.67, 1.97, 2.27, 2.56], "energy at each image, eV": [0.0, 0.1, 0.34, 0.57, 0.66, 0.57, 0.34, 0.1, 0.0], "K in each stretch between images, µΩ·cm": [-127, -139, -175, -208, -208, -175, -139, -127], "its nearest atoms in r²SCAN, Å": {"at the start": ["1 Ni at 2.42", "1 Ni at 2.46", "1 Ni at 2.48", "2 Ni at 2.62", "2 Al at 2.74", "2 Al at 2.86"], "at the top": ["2 Ni at 2.24"]}, "the whole defect's resistivity, µΩ·cm per at.%": {"by our script, with Ziman's formula, along the jump": {"at the start": 16.3, "at the middle image": 15.4}, "at the start, as a mean over directions": {"by that formula": 17.3, "by the program's own solver, in r²SCAN": 16.2}}}, "series": ["The electrons' wind on the host atoms in conductors for wiring"], "structures, in r²SCAN": {"crystal": {"primitive vectors, Å": [[4.0062, 0.0, 0.0], [-2.0031, 3.4695, 0.0], [0.0, 0.0, 4.866]], "atoms, Å": ["Al 0 0 0", "Al 0 2.313 3.1547", "Al 2.0031 1.1565 1.7113", "Ni 0 2.313 0.7111", "Ni 2.0031 1.1565 4.1549"], "supercell, in primitive vectors": [[0, 3, 0], [-3, -3, 0], [1, 2, 3]]}, "the jump's two sites, Å": [[0.0, 2.313, 3.1547], [0.0, 4.626, 1.7113]], "the atom and its nearest at the start, from its first site": ["Al 0 0.163 -0.061", "Ni 0 -0.06 -2.474", "Ni 0 2.313 1.129", "Ni -0.001 -0.004 2.416", "Ni -2.003 -1.149 0.998", "Ni 2.002 -1.149 0.998", "Al -1.978 -1.153 -1.435", "Al 1.977 -1.153 -1.435", "Al 2.004 1.156 1.715", "Al -2.005 1.156 1.716", "Al 0 -2.301 1.671", "Al -1.965 1.178 -3.049", "Al 1.965 1.178 -3.049", "Al 1.86 3.388 -0.061", "Al -1.86 3.388 -0.061", "Al 0 -2.323 -3.177", "Al -4.002 0.002 -0.005", "Al 4.002 0.002 -0.005", "Al -0.001 2.314 3.465", "Al -2.009 -3.466 -0.004", "Al 2.009 -3.466 -0.004"], "the atom and its nearest at the top, from its first site": ["Al 0 1.157 -0.722", "Ni 0 -0.074 -2.59", "Ni 0 2.387 1.147", "Al 1.897 -1.115 -1.41", "Al -1.897 3.428 -0.033", "Al 1.898 3.429 -0.033", "Al -1.898 -1.116 -1.41", "Al 1.98 1.15 1.662", "Al -1.98 1.163 -3.105", "Al -1.98 1.15 1.663", "Al 1.98 1.163 -3.106", "Ni 0 2.309 -3.841", "Ni 0 0.004 2.398", "Ni 2.042 3.48 -2.458", "Ni -2.042 -1.167 1.015", "Ni 2.043 -1.167 1.015", "Ni -2.043 3.48 -2.458", "Al 0 4.587 -3.06", "Al 0 -2.274 1.616"]}, "run_times": ["r²SCAN relaxation of the perfect crystal (5 atoms): 13 s on 8 vCPUs (AMD EPYC).", "r²SCAN relaxations and nudged elastic band in the DFT code (134 atoms): 3,291 s on 16 vCPUs (AMD EPYC).", "r²SCAN single points along a jump, with their models in local orbitals, in the DFT code (134 atoms): 2,548 s on 32 vCPUs (Intel Xeon).", "PBEsol stresses of the perfect crystal, for its volume, in the DFT code (5 atoms): 15 s on 8 vCPUs (AMD EPYC).", "PBEsol single points along a jump, with their models in local orbitals, in the DFT code (134 atoms): 950 s on 32 vCPUs (AMD EPYC).", "RPBE stresses of the perfect crystal, for its volume, in the DFT code (5 atoms): 14 s on 8 vCPUs (AMD EPYC).", "RPBE single points along a jump, with their models in local orbitals, in the DFT code (134 atoms): 2,128 s on 32 vCPUs (AMD EPYC 9755).", "LAK stresses of the perfect crystal, for its volume, in the DFT code (5 atoms): 19 s on 8 vCPUs (AMD EPYC).", "LAK single points along a jump, with their models in local orbitals, in the DFT code (134 atoms): 1,445 s on 32 vCPUs (AMD EPYC).", "r²SCAN residual resistivity in the DFT code (134 atoms): 397 s on 16 vCPUs (AMD EPYC)."]}